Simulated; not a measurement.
{"film": "amorphous In–Zn oxide (In:Zn = 1:1)", "defect": "an oxygen vacancy", "method": "Plane-wave PAW DFT in VASP 6.6.1, with the potentials In_d, Ga_d_GW, Zn, O and H, at 450 eV, in a periodic amorphous cell of about 72 metal atoms, made self-consistent at the one k-point (¼, ¼, ¼). Each run begins with a rough one in PBEsol, which in a charged cell gives a BRMIX warning, as it starts from neutral atoms. Every run is a single point at a structure that r²SCAN relaxed in our DFT code, in a cell that a learned potential had quenched. A defect's structure is a minimum from a search about one site. It needn't be the lowest there, nor its charge the stable one. The cell has one defect for about 100 O, and a uniform background cancels any charge. Its O are matched to the perfect film's by the least movement, which also names any vacant site, and a distance from the defect is from the nearest of that site and its H. r²SCAN and LAK are meta-GGAs, and HSE06 is a screened hybrid. A shift is a core electron's binding energy, as XPS sees it, less its element's mean in the perfect cell. An initial-state shift has no hole, and is that of the depth of r²SCAN's 1s level, for the metals too. A shift with the hole comes from the cost in total energy of taking an electron from one atom's O 1s, In 3d, Ga 2p or Zn 2p shell and out of the cell, while the valence electrons relax, without spin, and the atoms and the other core electrons are held. That cost less the 1s level's depth is set against its mean over eight O, or two atoms of that metal, drawn at random from the perfect cell, and the difference is added to the initial-state shift. A defect's cell is aligned with the perfect one on the levels of the half of the atoms that lie furthest from the defect. The atoms described are any hydroxyl's O, the nearest metal to any H on metal and, where electrons are trapped, the nearby metal or pair of metals whose spheres gain most s electrons in r²SCAN. Beside an H, those must also match the metals that hold the electrons in our DFT code. If that leaves no O or no metal, the most changed one is added, which is that within 4 Å whose 1s level the defect moves most, up or down. In, Ga and Zn count as bonded to O within 2.65, 2.35 and 2.5 Å, and to H within 2.45, 2.2 and 2.25, and H to O within 1.3.", "film's_making": "The film is modelled by 7 cubic, periodic and stoichiometric cells of 162 atoms, with no surface and no hydrogen of their own. A learned potential cooled each from a melt, at 10 K/ps from 1,900 to 700 K, at no pressure. 5 more of this film's cells were dropped for beginning to crystallise. r²SCAN relaxed the cells to zero pressure, though a cube keeps a shear stress of about 1 GPa, and aged them: it put a vacancy (neutral, and +2) or a proton at each O, or a hydride beside each metal atom, relaxed, undid that and relaxed again, and kept any form that was over 0.04 eV lower with no O–O or metal–metal bond. A wider search can still find lower ones. A sputtered or ALD film isn't made so, and its structure may differ.", "known_errors": "An initial-state shift can have the wrong sign beside a defect: in our first 450 or so defects, r²SCAN's hole added 0.4 to 1.0 eV at a hydroxyl, and took 0.3 to 1.0 eV from a metal with trapped electrons, 0.2 ± 0.1 from a hydride's metal and 0.1 ± 0.2 from an O beside a vacancy. Beside a charged defect that was alone, with no free carriers, the shifts would be roughly 0.2 eV higher for each positive charge and lower for each negative one, which can be 100% of them, and that isn't added. The few drawn atoms leave the zero of the shifts with a hole unsure by about 0.04 eV, or 8% of a shift of 0.5 eV. In five defects' cells, a cutoff of 600 eV or four k-points moved r²SCAN's shifts by at most 0.01 eV, or 2% of their mean size. Between gases, such shifts were within about 5% of those of PySCF with all electrons, though each metal had only two or three gases. No larger cell was tried, and no second code has repeated a film.", "lab_check": "Against hydroxyls' measured O 1s shifts in eight crystalline hydroxides and oxyhydroxides, r²SCAN's were 14% (0.16 eV) off on average, mostly too small, which passes our bar of 25%. LAK's and HSE06's were 12% off. In amorphous InGaZnO₄, ZnGa₂O₄ and ZnAl₂O₄, seven separations of O 1s from a metal's line, less the same in that metal's own oxide, were 92% (0.23 eV) off in r²SCAN, which misses that bar, though the sources themselves scatter by 0.1 to 0.3 eV. The shifts of metal–metal bonds in GaSe and InSe had the right sign and were 33% too small, but are too few for a test. No shift at a vacancy or a hydride was checked.", "series": "XPS shifts: oxygen vacancies in amorphous In–Zn oxide (In:Zn = 1:1)", "cell": {"name": "cell 2, site 93", "atoms_with_no_defect": "In36 Zn36 O90", "side_Å": 12.77, "film's_density_g/cm³": 6.32}, "charge": "+2", "metals_about_the_vacant_site_in_the_perfect_film": "InZn3", "atoms_within_4_Å_of_the_defect_or_described_below,_by_their_numbers_in_this_cell,_xyz_in_Å": "the vacant site: 0.00 0.00 0.00; O 100: -0.78 -1.42 -0.45; Zn 52: -1.67 0.25 -0.92; In 11: 1.31 -1.55 -0.42; Zn 37: 1.08 1.95 0.05; O 148: -0.69 2.54 0.74; O 101: -2.90 0.43 0.73; Zn 71: -1.20 -2.34 1.58; O 145: -0.75 0.48 -2.95; O 120: 2.21 1.62 -1.48; O 138: 2.02 1.74 1.72; O 96: 2.92 -1.06 0.68; O 88: 0.66 -2.56 1.78; Zn 50: 1.17 0.74 -2.93; Zn 39: -2.00 1.53 2.08; O 127: 1.87 -1.09 -2.51; O 104: -2.69 1.75 -1.56; O 121: -0.85 0.85 3.42; Zn 56: 3.01 0.09 2.21; In 15: -0.91 -3.45 -1.38; Zn 58: -1.99 3.34 -0.57; O 151: 1.23 -3.68 -0.73", "atoms": [{"line": "O 1s of atom 100", "is": "the most changed O within 4 Å", "neighbours_(and_how_many_O_each_metal_has)": "Zn at 1.94 Å (4 O), In at 2.09 Å (5 O), In at 2.24 Å (6 O), Zn at 2.27 Å (4 O)", "from_the_defect_Å": 1.68, "in_the_perfect_film": "Zn at 1.97 Å (4 O), In at 2.12 Å (6 O), In at 2.16 Å (6 O), Zn at 2.22 Å (5 O)", "moved_from_there_Å": 1.23, "initial-state_shift_in_r²SCAN_eV": 0.76, "of_which_the_change_from_the_perfect_film_eV": 0.76, "shift_with_the_hole_eV": {"r²SCAN": 0.68, "LAK": 0.69, "HSE06": 0.72}}, {"line": "Zn 2p of atom 52", "is": "the most changed metal within 4 Å", "neighbours": "O at 1.92, 1.94, 2.06 and 2.24 Å; nearest metal Zn at 3.12 Å", "from_the_defect_Å": 1.92, "in_the_perfect_film": "O at 1.92, 1.95, 1.97 and 2.05 Å; nearest metal Zn at 2.83 Å", "moved_from_there_Å": 0.43, "initial-state_shift_in_r²SCAN_eV": 0.69, "of_which_the_change_from_the_perfect_film_eV": 0.87, "shift_with_the_hole_eV": {"r²SCAN": 0.64, "LAK": 0.68, "HSE06": 0.67}}], "other_atoms_within_4_Å": {"columns": "the atom (and its neighbours), its distance from the defect in Å, its initial-state shift in r²SCAN, and the change in that from the perfect film, in eV", "rows": ["In 11 (5 O) 2.07 0.57 0.42", "Zn 37 (4 O) 2.23 0.59 0.70", "O 148 (InZn3) 2.73 0.10 0.25", "O 101 (InZn3) 3.02 -0.39 0.04", "Zn 71 (4 O, was 5 O) 3.07 0.55 0.33", "O 145 (InZn3) 3.08 0.02 -0.04", "O 120 (In2Zn2) 3.11 0.10 0.18", "O 138 (InZn3) 3.18 -0.04 -0.05", "O 96 (InZn2) 3.18 0.08 0.26", "O 88 (In2Zn2) 3.18 0.26 0.03", "Zn 50 (4 O) 3.24 0.21 -0.03", "Zn 39 (4 O) 3.26 -0.43 0.08", "O 127 (In2Zn2) 3.31 0.54 0.06", "O 104 (In2Zn2) 3.56 -0.44 -0.17", "O 121 (InZn2) 3.63 -0.61 -0.09", "Zn 56 (4 O) 3.74 -0.21 -0.03", "In 15 (6 O) 3.83 -0.03 0.35", "Zn 58 (5 O) 3.93 -0.30 0.08", "O 151 (In3Zn) 3.94 0.31 -0.10"]}, "initial-state_shifts_in_r²SCAN_of_the_cell's_89_O": {"mean_change_from_the_perfect_film_of_the_12_within_4_Å_eV": 0.09, "greatest_eV": {"here": 0.76, "at_the_same_sites_in_the_perfect_film": 0.64}, "number_over_+0.8_eV": {"here": 0, "at_the_same_sites_in_the_perfect_film": 0}}, "rough_addition_to_the_shifts_beside_the_defect_if_it_were_alone,_with_no_background_or_free_carriers,_as_a_point_charge_in_the_film's_calculated_static_permittivity_eV": 0.36, "mean_seconds_for_one_hole_on_16_vCPUs,_with_the_last_two_starting_from_r²SCAN's_orbitals": {"the start in PBEsol": 236, "r²SCAN": 478, "LAK": 530, "HSE06": 2166}, "run_times": ["r²SCAN ground state, with core levels and field gradients, in VASP, 2 runs (161 to 162 atoms): 819 to 1,083 s each on 16 vCPUs (AMD EPYC).", "single points with a core hole in r²SCAN, then LAK, then HSE06, in VASP, 2 runs (161 atoms): 2,817 to 4,008 s each on 16 vCPUs (AMD EPYC, Intel Xeon).", "LAK ground state, with core levels and field gradients, in VASP (161 atoms): 681 s on 16 vCPUs (Intel Xeon).", "HSE06 ground state, with core levels and field gradients, in VASP (161 atoms): 2,621 s on 16 vCPUs (AMD EPYC)."]}